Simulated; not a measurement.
{"formula": "LaScPt2Sn2", "space_group": "P-3m1", "property": "optical response and colour of a metal", "method": {"name": "r²SCAN", "program": "dft", "known_error": "In our tests on 21 metals, its reflectance near 633 nm missed the measured one by 4 percentage points in the median, but by 19 to 28 in copper, TiN and AuAl₂, and in an earlier test by 38 in VN."}, "notes": ["The spectrum is that of independent particles, without local fields or spin–orbit coupling. The free electrons' damping isn't calculated, but taken as 0.1 eV. The transitions between bands are smeared by 0.1 eV, and their lifetimes, which would smooth peaks and dips, are left out.", "A reflectance is a flat surface's at normal incidence, and the colour is that of its mirror reflection in daylight. They and ε are means over polarisations. The film is free-standing and has that mean ε, and the sunlight is AM1.5G. The sphere is far smaller than the wavelength, and a value for a range is a mean over photon energy.", "r²SCAN misplaces the f levels of La, so the transitions from or to them are unreliable.", "The lowest plasmon is taken as the first energy at which ε₁ rises through zero with an ε₂ under 2, or under 5 if that zero is sharp. The strongest peak of energy loss can lie far higher. Over 8 eV ε₁ often grazes zero, so the plasmon can be many eV wide, and another zero could have counted. Its energy hasn't been tested against measurement."], "structure": {"cell": {"a": 4.609, "c": 7.323}, "sites": [["La", "1a", 0, 0, 0], ["Sc", "1b", 0, 0, 0.5], ["Pt", "2d", "1/3", "2/3", 0.3107], ["Sn", "2d", "1/3", "2/3", 0.7093]], "relaxed_in": "r²SCAN", "starting_structure": "a guess, made by putting other elements into a known structure and scaling its cell"}, "values": {"unscreened_plasma_energy_of_free_electrons_eV": 3.91, "least_unscreened_plasma_energy_over_polarisations_eV": 3.57, "polarisation_of_plasmon_and_onset": "across c", "lowest_plasmon_eV": 12.64, "interband_onset_eV": null, "reflectance_percent": {"450 nm": 44, "550 nm": 45, "633 nm": 45, "650 nm": 44}, "permittivity_at_633_nm": {"ε1": 5.1, "ε2": 15}, "interband_ε2": {"0.5 eV": 15, "0.75 eV": 24, "1 eV": 22, "1.25 eV": 22, "1.5 eV": 16, "2 eV": 14, "3 eV": 10, "5 eV": 12}, "colour_CIELAB": {"L*": 73, "a*": -2, "b*": 1, "C*": 2}, "sunlight_absorbed_by_an_opaque_piece_percent": 51, "daylight_through_a_10_nm_film_percent": 30, "width_of_hyperbolic_range_eV": 0.0, "absorption_of_a_small_sphere_in_water_um2_per_um3": {"400 to 700 nm": 16, "700 to 1350 nm": 7.2}, "mean_interband_ε2_from_800_to_2500_nm": 21}, "ground_state": {"method": "r²SCAN", "program": "dft", "energy_above_hull_meV_per_atom": 20, "magnetic_order": "none"}, "notes_on_the_results": {"notes": ["The free electrons' plasma energy is 3.91 eV (4.1 across c and 3.6 along c). The plasmon is given for light polarised across c, where the crystal conducts best. That polarisation's ε₁ first rises through zero at 1.37 eV, but with an ε₂ of 13 that is too damped to count as a plasmon. The lowest zero that is sharp, or has little loss, is the plasmon at 12.64 eV. By axis, the lowest plasmons are: none under 8 eV (a zero at 1.37 eV is too damped) across c and 7.42 eV (a zero at 0.61 eV is too damped) along c.", "Up to 8 eV, the mean ε₂ of the transitions between bands has local peaks of 25 at 0.8 eV and 12 at 5.0 eV. For light polarised across c, the ε₂ of the transitions between bands is already over 1 at 0.3 eV, the lowest energy that is looked at, so no onset is given. A clear window, in which it stays under 1 just above the plasmon, is looked for only where the plasmon lies under 5 eV.", "At 633 nm, depending on the polarisation, it reflects 42% across c and 51% along c, a contrast of 9 points.", "The absorption of a small sphere of it in water has no strong, clear peak between 0.5 and 5 eV, but rises to 41 μm² per μm³ by 5 eV. The sphere's plasmon needs ε₁ near −3.5 and a small ε₂.", "From 0.61 eV to 1.36 eV, ε₁ is negative for one polarisation and positive for another, and that is the widest of several such stretches. But to count as hyperbolic it has to be larger in size than ε₂ in both, and no such range is 0.05 eV wide. Within that stretch it comes nearest at 0.92 eV, where ε is −7.5 + 27i across c and 17 + 24i along c."]}, "run_times": {"this_property": ["r²SCAN single point with independent-particle optics (6 atoms, 450 k-points, 110 bands, k·p interpolation between the k-points): 75 s on 4 vCPUs (AMD EPYC)."]}}